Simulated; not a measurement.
{"material": "Mg on β-Ga₂O₃(001)", "family": "contacts to zinc oxide and gallium oxide", "design": {"semiconductor": "beta-Ga2O3", "face": "(001)", "contact": "Mg"}, "name": "Mg on β-Ga₂O₃(001)", "semiconductor": "beta-Ga2O3", "semiconductor_face": "(001)", "contact": "Mg", "contact_structure": "hcp", "contact_space_group": "P6_3/mmc", "spin": "none, so any magnetic order is left out", "terminating_element": null, "segregated_element": null, "method": "Periodic cells of alternating semiconductor and contact, each with two interfaces and its own orientation of the contact, which takes the strain. The learned potential PET-MAD chose each cell's endings and arrangement. The DFT code then relaxed all but the semiconductor's middle in r²SCAN (PAW, 480 eV). A barrier joins r²SCAN's Fermi level to the bulk's HSE06 band edges through the electrostatic potential in that middle. It and the interface energy are means of the cell's two interfaces. The interface energy is against the bulk semiconductor and the strained contact, whose strain energy is the learned potential's, at the chemical potentials given, which are in the middle of any range that is left free, and against the pure element for any added atoms. That with no reservoir has each cell at the potentials that favour it least, of those that the two crystals allow. A relaxation has settled once its forces are under 0.12 eV/Å and the next step promises under 0.03 eV, or once they are under 0.35 eV/Å and two steps have gained under 0.03 eV.", "check_against_measurements": {"summary": "This method failed its comparison with measurements on such contacts. Against published electron barriers of 28 contacts on ZnO and β-Ga₂O₃, it was 0.57 eV off (root mean square), and 0.28 eV too low on average. The difference between two contacts was 0.75 eV off, which is worse than the 0.25 eV of predicting none, as it makes barriers vary with the metal far more than measured ones do. Compounds and interface energies are unchecked. That comparison came before the search was made to favour stoichiometric faces, and a rerun of most of its cases was still worse than predicting none. The calculated gaps of ZnO and β-Ga₂O₃ are only 2.50 and 4.19 eV, against a measured 3.35 (as quoted in Allen's thesis, University of Canterbury, 2008) and 4.88 (as quoted by Mock et al., Physical Review B 96, 245205, 2017), so hole barriers are probably too low. So these values are this method's, and aren't known to be a real contact's.", "properties": {}}, "notes": ["every interface is clean and at 0 K; the search lets the outer 3 to 4 Å of each crystal mix, which for a reactive metal can take up most or all of the contact, as that may be only 11 Å thick", "the search is short and can miss the lowest arrangement, and the barriers have no image lowering or band bending", "the k-mesh is shifted to leave out the zone's centre, so states at a band's very edge aren't sampled; a negative barrier means that the Fermi level lies in the band, and its size is rough", "in choosing the cells, any more or less O than a stoichiometric face has was priced at whichever end of the semiconductor's range of chemical potentials favours it least"], "caution": "Some of these results are doubtful; see the notes after them.", "electron_barrier_eV": -0.05, "hole_barrier_eV": 4.23, "hse06_band_gap_eV": 4.19, "interface_energy_J_per_m2": -4.8, "interface_energy_with_no_reservoir_J_per_m2": -2.36, "values_are": "means over the cells", "cells_without_a_result": 0, "barrier_standard_error_eV": 0.16, "barrier_standard_error_is": "from the 0.27 eV by which such a contact's cells usually scatter", "chemical_potentials_against_the_elements_eV": {"Ga": -2.61, "O": -1.74, "Mg": 0.0}, "cells": [{"contact_face": "(10-11)", "contact_strains_percent": [1.4, -1.2], "area_angstrom2": 37.2, "formula": "Ga32Mg22O56", "electron_barrier_eV": -0.07, "hole_barrier_eV": 4.25, "interface_energy_J_per_m2": -5.43, "rough_electron_barriers_at_the_semiconductors_upper_and_lower_faces_from_the_field_in_its_middle_eV": [0.16, -0.29], "k_mesh": [4, 4, 1], "largest_force_eV_per_angstrom": 0.063, "relaxation_settled": true, "thickest_mixed_layer_angstrom": 1.5, "contact_atoms": 22, "contact_atoms_over_3.6_angstrom_from_the_semiconductors": 9, "structure_from_the_learned_potential": {"lattice_angstrom": [[-6.077, 0.0, 0.0], [1.519, -6.128, 0.0], [2.129, 0.292, 36.714]], "species": ["Mg", "Mg", "Mg", "Mg", "O", "O", "Mg", "Mg", "Mg", "Mg", "O", "O", "O", "O", "O", "Ga", "Ga", "O", "Ga", "Ga", "O", "O", "O", "O", "Ga", "Ga", "O", "O", "Ga", "Ga", "O", "O", "O", "O", "Ga", "Ga", "O", "O", "Ga", "Ga", "O", "O", "O", "O", "Ga", "Ga", "O", "O", "Ga", "Ga", "O", "O", "O", "O", "Ga", "Ga", "O", "O", "Ga", "Ga", "O", "O", "O", "O", "Ga", "Ga", "O", "O", "Ga", "Ga", "O", "O", "O", "O", "Ga", "Ga", "O", "O", "Ga", "Ga", "O", "O", "O", "O", "Ga", "Ga", "O", "Ga", "O", "Ga", "O", "O", "O", "O", "Mg", "Mg", "Mg", "O", "O", "Mg", "Mg", "Mg", "Mg", "Mg", "Mg", "Mg", "Mg", "Mg", "Mg", "Mg"], "cartesian_positions_angstrom": [[-5.217, -2.171, -15.389], [-4.726, -5.377, -15.017], [-1.691, -6.042, -14.833], [-2.267, -3.019, -14.708], [-1.946, -4.594, -13.459], [1.12, -5.391, -13.068], [-1.355, -1.086, -12.361], [-4.48, -1.282, -12.35], [-0.393, -4.4, -12.279], [-3.45, -4.467, -12.184], [0.049, -2.422, -11.872], [-2.951, -2.397, -11.842], [-3.051, -6.016, -10.861], [-0.08, -5.993, -10.782], [-4.45, -3.862, -10.077], [-2.921, -2.772, -10.038], [0.106, -2.81, -10.042], [-1.428, -3.853, -10.03], [-4.583, -5.751, -9.584], [-1.548, -5.747, -9.566], [0.016, -1.449, -8.852], [-3.04, -1.448, -8.816], [-3.032, -5.518, -8.187], [0.02, -5.523, -8.16], [-4.554, -1.265, -7.388], [-1.519, -1.258, -7.379], [-4.561, -3.203, -7.248], [-1.52, -3.197, -7.236], [-3.04, -4.187, -6.83], [-0.001, -4.187, -6.822], [0.005, -0.922, -6.28], [-3.04, -0.913, -6.274], [-3.04, -4.634, -5.074], [-0.001, -4.636, -5.068], [0.0, -1.377, -4.484], [-3.038, -1.377, -4.484], [-4.557, -2.371, -4.196], [-1.519, -2.371, -4.196], [-4.557, -4.28, -3.866], [-1.519, -4.28, -3.866], [0.0, -0.043, -3.178], [-3.038, -0.043, -3.178], [-3.038, -4.115, -2.462], [0.0, -4.115, -2.462], [-3.038, -6.005, -1.775], [0.0, -6.005, -1.775], [-4.557, -1.787, -1.445], [-1.519, -1.787, -1.445], [-3.038, -2.78, -1.156], [0.0, -2.78, -1.156], [-4.557, -5.652, -0.616], [-1.519, -5.652, -0.616], [-3.038, -3.248, 0.616], [0.0, -3.248, 0.616], [-4.557, -6.119, 1.156], [-1.519, -6.119, 1.156], [-4.557, -0.985, 1.445], [-1.519, -0.985, 1.445], [-4.557, -2.894, 1.775], [-1.519, -2.894, 1.775], [-4.557, -4.785, 2.462], [-1.519, -4.785, 2.462], [-3.038, -2.729, 3.178], [0.0, -2.729, 3.178], [-3.038, -4.619, 3.866], [0.0, -4.619, 3.866], [-4.557, -0.401, 4.196], [-1.519, -0.401, 4.196], [-3.038, -1.394, 4.484], [0.0, -1.394, 4.484], [-4.556, -4.272, 5.071], [-1.522, -4.25, 5.063], [-3.028, -1.874, 6.26], [-0.003, -1.842, 6.293], [-1.525, -4.699, 6.813], [-4.565, -4.725, 6.831], [-0.018, -5.711, 7.191], [-3.034, -5.703, 7.256], [-1.514, -1.514, 7.398], [-4.549, -1.52, 7.368], [-4.561, -3.358, 8.134], [-1.525, -3.397, 8.206], [-3.025, -1.348, 8.76], [-0.042, -1.305, 8.968], [-3.08, -3.162, 9.517], [0.014, -3.14, 9.648], [0.066, -5.039, 9.879], [-1.463, -6.024, 9.803], [-3.037, -5.047, 10.058], [-0.003, 0.043, 10.24], [-4.52, -2.877, 10.763], [-1.556, -3.006, 10.926], [-3.01, -0.319, 11.588], [0.022, -0.533, 12.06], [-2.194, -4.622, 11.962], [-4.378, -1.626, 12.204], [-1.657, -1.544, 12.251], [-3.035, -1.986, 13.61], [-2.738, -5.013, 13.773], [1.487, -5.615, 13.891], [-3.152, -0.298, 14.75], [-2.591, -3.386, 14.885], [-0.653, -1.261, 16.483], [0.092, -4.288, 16.479], [-3.823, -2.072, 17.313], [-3.074, -5.191, 17.283], [-2.275, -0.008, 19.021], [-1.491, -3.154, 19.092], [-5.458, -0.885, 19.624], [-4.617, -3.954, 19.57]]}, "structure_relaxed_in_r2scan": {"lattice_angstrom": [[-6.077, 0.0, 0.0], [1.519, -6.128, 0.0], [1.969, 0.511, 37.051]], "species": ["Mg", "Mg", "Mg", "Mg", "O", "O", "Mg", "Mg", "Mg", "Mg", "O", "O", "O", "O", "O", "Ga", "Ga", "O", "Ga", "Ga", "O", "O", "O", "O", "Ga", "Ga", "O", "O", "Ga", "Ga", "O", "O", "O", "O", "Ga", "Ga", "O", "O", "Ga", "Ga", "O", "O", "O", "O", "Ga", "Ga", "O", "O", "Ga", "Ga", "O", "O", "O", "O", "Ga", "Ga", "O", "O", "Ga", "Ga", "O", "O", "O", "O", "Ga", "Ga", "O", "O", "Ga", "Ga", "O", "O", "O", "O", "Ga", "Ga", "O", "O", "Ga", "Ga", "O", "O", "O", "O", "Ga", "Ga", "O", "Ga", "O", "Ga", "O", "O", "O", "O", "Mg", "Mg", "Mg", "O", "O", "Mg", "Mg", "Mg", "Mg", "Mg", "Mg", "Mg", "Mg", "Mg", "Mg", "Mg"], "cartesian_positions_angstrom": [[-5.111, -2.319, -15.454], [-4.629, -5.58, -15.054], [-1.608, -6.106, -14.897], [-2.1, -3.019, -14.838], [-1.806, -4.578, -13.558], [1.298, -5.493, -13.061], [-1.404, -1.097, -12.368], [-4.538, -1.277, -12.409], [-0.178, -4.319, -12.539], [-3.281, -4.459, -12.296], [0.009, -2.417, -11.817], [-3.01, -2.406, -11.8], [-3.047, -5.981, -10.839], [-0.08, -5.957, -10.784], [-4.526, -3.84, -9.929], [-3.013, -2.773, -10.012], [0.019, -2.826, -10.021], [-1.514, -3.819, -9.854], [-4.596, -5.74, -9.626], [-1.558, -5.724, -9.591], [-0.001, -1.431, -8.828], [-3.054, -1.424, -8.786], [-3.044, -5.515, -8.14], [0.009, -5.513, -8.121], [-4.56, -1.231, -7.392], [-1.522, -1.228, -7.391], [-4.561, -3.167, -7.143], [-1.522, -3.161, -7.121], [-3.041, -4.175, -6.828], [-0.003, -4.174, -6.82], [0.0, -0.9, -6.251], [-3.041, -0.891, -6.246], [-3.041, -4.619, -5.044], [0.0, -4.621, -5.038], [0.0, -1.377, -4.484], [-3.038, -1.377, -4.484], [-4.557, -2.371, -4.196], [-1.519, -2.371, -4.196], [-4.557, -4.28, -3.866], [-1.519, -4.28, -3.866], [0.0, -0.043, -3.178], [-3.038, -0.043, -3.178], [-3.038, -4.115, -2.462], [0.0, -4.115, -2.462], [-3.038, -6.005, -1.775], [0.0, -6.005, -1.775], [-4.557, -1.787, -1.445], [-1.519, -1.787, -1.445], [-3.038, -2.78, -1.156], [0.0, -2.78, -1.156], [-4.557, -5.652, -0.616], [-1.519, -5.652, -0.616], [-3.038, -3.248, 0.616], [0.0, -3.248, 0.616], [-4.557, -6.119, 1.156], [-1.519, -6.119, 1.156], [-4.557, -0.985, 1.445], [-1.519, -0.985, 1.445], [-4.557, -2.894, 1.775], [-1.519, -2.894, 1.775], [-4.557, -4.785, 2.462], [-1.519, -4.785, 2.462], [-3.038, -2.729, 3.178], [0.0, -2.729, 3.178], [-3.038, -4.619, 3.866], [0.0, -4.619, 3.866], [-4.557, -0.401, 4.196], [-1.519, -0.401, 4.196], [-3.038, -1.394, 4.484], [0.0, -1.394, 4.484], [-4.559, -4.287, 5.033], [-1.52, -4.271, 5.027], [-3.028, -1.899, 6.23], [-0.008, -1.868, 6.254], [-1.525, -4.717, 6.809], [-4.563, -4.743, 6.825], [-0.015, -5.739, 7.098], [-3.035, -5.748, 7.105], [-1.516, -1.54, 7.413], [-4.556, -1.556, 7.383], [-4.573, -3.384, 8.092], [-1.524, -3.411, 8.152], [-3.034, -1.372, 8.736], [-0.057, -1.326, 8.884], [-3.074, -3.204, 9.586], [0.001, -3.171, 9.625], [0.013, -5.079, 9.857], [-1.536, -6.063, 9.84], [-3.088, -5.101, 9.844], [-0.02, 0.026, 10.203], [-4.553, -2.848, 10.704], [-1.561, -3.05, 10.881], [-3.04, -0.396, 11.585], [-0.009, -0.561, 11.974], [-1.473, -4.651, 12.278], [-4.447, -1.69, 12.264], [-1.663, -1.603, 12.286], [-3.067, -1.95, 13.663], [-2.732, -4.995, 13.777], [1.417, -5.282, 13.52], [-3.19, -0.282, 14.773], [-2.504, -3.352, 14.874], [-0.598, -1.15, 16.647], [0.142, -4.258, 16.611], [-3.691, -1.982, 17.488], [-2.939, -5.078, 17.438], [-2.299, 0.057, 19.31], [-1.459, -3.055, 19.312], [-5.436, -0.772, 19.694], [-4.586, -3.862, 19.687]]}}, {"contact_face": "(10-11)", "contact_strains_percent": [1.4, -1.2], "area_angstrom2": 37.2, "formula": "Ga33Mg22O54", "electron_barrier_eV": 0.04, "hole_barrier_eV": 4.15, "interface_energy_J_per_m2": -4.13, "rough_electron_barriers_at_the_semiconductors_upper_and_lower_faces_from_the_field_in_its_middle_eV": [-0.33, 0.4], "k_mesh": [4, 4, 1], "largest_force_eV_per_angstrom": 0.073, "relaxation_settled": true, "thickest_mixed_layer_angstrom": 4.3, "contact_atoms": 22, "contact_atoms_over_3.6_angstrom_from_the_semiconductors": 4, "structure_from_the_learned_potential": {"lattice_angstrom": [[-6.077, 0.0, 0.0], [1.519, -6.128, 0.0], [-0.032, 2.601, 37.095]], "species": ["Mg", "Ga", "O", "Mg", "Mg", "Mg", "O", "Mg", "O", "O", "O", "O", "O", "Ga", "Mg", "Ga", "Ga", "O", "O", "O", "O", "Ga", "Ga", "O", "O", "Ga", "Ga", "O", "O", "O", "O", "Ga", "Ga", "O", "O", "Ga", "Ga", "O", "O", "O", "O", "Ga", "Ga", "O", "O", "Ga", "Ga", "O", "O", "O", "O", "Ga", "Ga", "O", "O", "Ga", "Ga", "O", "O", "O", "O", "Ga", "Ga", "O", "O", "Ga", "Ga", "O", "O", "O", "O", "Ga", "Ga", "O", "O", "Ga", "Ga", "O", "O", "O", "O", "Ga", "Ga", "O", "O", "Ga", "Ga", "O", "O", "O", "O", "Mg", "Mg", "Mg", "Mg", "O", "Ga", "Mg", "Mg", "Mg", "Mg", "Mg", "Mg", "Mg", "Mg", "Mg", "Mg", "Mg", "Mg"], "cartesian_positions_angstrom": [[-4.421, -5.628, -14.748], [-1.323, -5.353, -14.461], [-4.342, -5.629, -12.873], [-1.507, -1.26, -12.314], [-4.666, -1.22, -12.308], [0.309, -4.486, -12.067], [-0.027, -2.494, -12.032], [-2.865, -4.547, -11.985], [-3.088, -2.418, -11.963], [-0.032, -6.09, -10.789], [-4.49, -0.073, -10.711], [-1.666, -3.934, -10.241], [-4.562, -3.961, -10.236], [-3.127, -2.77, -10.097], [-0.083, -2.82, -10.032], [-4.538, -5.794, -9.552], [-1.515, -5.754, -9.535], [-3.034, -1.502, -8.811], [-0.011, -1.426, -8.756], [-0.028, -5.498, -8.179], [-3.023, -5.512, -8.145], [-1.5, -1.28, -7.404], [-4.581, -1.273, -7.399], [-4.564, -3.221, -7.234], [-1.511, -3.217, -7.224], [-3.037, -4.185, -6.82], [-0.001, -4.202, -6.818], [-0.004, -0.894, -6.248], [-3.037, -0.94, -6.28], [-3.038, -4.629, -5.054], [-0.001, -4.638, -5.053], [0.0, -1.377, -4.484], [-3.038, -1.377, -4.484], [-4.557, -2.371, -4.196], [-1.519, -2.371, -4.196], [-4.557, -4.28, -3.866], [-1.519, -4.28, -3.866], [0.0, -0.043, -3.178], [-3.038, -0.043, -3.178], [-3.038, -4.115, -2.462], [0.0, -4.115, -2.462], [-3.038, -6.005, -1.775], [0.0, -6.005, -1.775], [-4.557, -1.787, -1.445], [-1.519, -1.787, -1.445], [-3.038, -2.78, -1.156], [0.0, -2.78, -1.156], [-4.557, -5.652, -0.616], [-1.519, -5.652, -0.616], [-3.038, -3.248, 0.616], [0.0, -3.248, 0.616], [-4.557, -6.119, 1.156], [-1.519, -6.119, 1.156], [-4.557, -0.985, 1.445], [-1.519, -0.985, 1.445], [-4.557, -2.894, 1.775], [-1.519, -2.894, 1.775], [-4.557, -4.785, 2.462], [-1.519, -4.785, 2.462], [-3.038, -2.729, 3.178], [0.0, -2.729, 3.178], [-3.038, -4.619, 3.866], [0.0, -4.619, 3.866], [-4.557, -0.401, 4.196], [-1.519, -0.401, 4.196], [-3.038, -1.394, 4.484], [0.0, -1.394, 4.484], [-4.556, -4.265, 5.065], [-1.52, -4.259, 5.062], [-3.039, -1.853, 6.276], [0.0, -1.857, 6.274], [-1.518, -4.71, 6.818], [-4.555, -4.719, 6.822], [-0.002, -5.707, 7.204], [-3.034, -5.702, 7.228], [-4.559, -1.51, 7.386], [-1.517, -1.51, 7.386], [-4.552, -3.382, 8.158], [-1.519, -3.378, 8.161], [0.011, -1.318, 8.833], [-3.045, -1.333, 8.841], [0.002, -3.169, 9.556], [-3.052, -3.157, 9.576], [0.02, -5.08, 9.97], [-3.023, -5.043, 10.052], [-3.021, 0.024, 10.034], [-6.056, 0.003, 10.08], [-1.483, -2.88, 10.788], [-4.612, -2.918, 10.803], [-3.04, -0.298, 11.878], [0.032, -0.348, 11.916], [-1.65, -4.368, 12.218], [-1.548, -1.552, 12.351], [-4.539, -4.413, 12.351], [-4.477, -1.607, 12.378], [-3.084, -3.14, 12.962], [-0.149, -3.662, 14.328], [-2.765, -2.897, 14.901], [-1.604, -5.872, 15.368], [-5.492, -1.672, 15.849], [-4.669, -4.938, 16.052], [-0.971, -3.821, 17.64], [-1.651, -0.792, 17.842], [-3.884, -2.988, 18.285], [-3.077, -6.095, 18.314], [0.689, -5.017, 20.186], [-0.038, -1.947, 20.212], [-2.301, -4.339, 20.653], [-2.881, -1.166, 20.704]]}, "structure_relaxed_in_r2scan": {"lattice_angstrom": [[-6.077, 0.0, 0.0], [1.519, -6.128, 0.0], [0.049, 2.625, 37.05]], "species": ["Mg", "Ga", "O", "Mg", "Mg", "Mg", "O", "Mg", "O", "O", "O", "O", "O", "Ga", "Mg", "Ga", "Ga", "O", "O", "O", "O", "Ga", "Ga", "O", "O", "Ga", "Ga", "O", "O", "O", "O", "Ga", "Ga", "O", "O", "Ga", "Ga", "O", "O", "O", "O", "Ga", "Ga", "O", "O", "Ga", "Ga", "O", "O", "O", "O", "Ga", "Ga", "O", "O", "Ga", "Ga", "O", "O", "O", "O", "Ga", "Ga", "O", "O", "Ga", "Ga", "O", "O", "O", "O", "Ga", "Ga", "O", "O", "Ga", "Ga", "O", "O", "O", "O", "Ga", "Ga", "O", "O", "Ga", "Ga", "O", "O", "O", "O", "Mg", "Mg", "Mg", "Mg", "O", "Ga", "Mg", "Mg", "Mg", "Mg", "Mg", "Mg", "Mg", "Mg", "Mg", "Mg", "Mg", "Mg"], "cartesian_positions_angstrom": [[-4.474, -5.683, -14.737], [-1.324, -5.372, -14.393], [-4.371, -5.641, -12.846], [-1.486, -1.236, -12.35], [-4.634, -1.201, -12.349], [0.262, -4.473, -12.115], [-0.001, -2.468, -12.012], [-2.865, -4.526, -12.066], [-3.066, -2.407, -11.926], [-0.015, -6.095, -10.753], [-4.486, -0.05, -10.706], [-1.633, -3.919, -10.177], [-4.56, -3.944, -10.177], [-3.106, -2.785, -10.09], [-0.061, -2.784, -10.062], [-4.527, -5.786, -9.588], [-1.504, -5.748, -9.547], [-3.035, -1.504, -8.788], [-0.004, -1.419, -8.737], [-0.032, -5.504, -8.14], [-3.019, -5.51, -8.12], [-1.502, -1.259, -7.415], [-4.578, -1.256, -7.412], [-4.563, -3.203, -7.158], [-1.512, -3.194, -7.148], [-3.035, -4.18, -6.821], [-0.002, -4.195, -6.82], [-0.003, -0.884, -6.229], [-3.039, -0.927, -6.257], [-3.037, -4.615, -5.03], [-0.001, -4.622, -5.028], [0.0, -1.377, -4.484], [-3.038, -1.377, -4.484], [-4.557, -2.371, -4.196], [-1.519, -2.371, -4.196], [-4.557, -4.28, -3.866], [-1.519, -4.28, -3.866], [0.0, -0.043, -3.178], [-3.038, -0.043, -3.178], [-3.038, -4.115, -2.462], [0.0, -4.115, -2.462], [-3.038, -6.005, -1.775], [0.0, -6.005, -1.775], [-4.557, -1.787, -1.445], [-1.519, -1.787, -1.445], [-3.038, -2.78, -1.156], [0.0, -2.78, -1.156], [-4.557, -5.652, -0.616], [-1.519, -5.652, -0.616], [-3.038, -3.248, 0.616], [0.0, -3.248, 0.616], [-4.557, -6.119, 1.156], [-1.519, -6.119, 1.156], [-4.557, -0.985, 1.445], [-1.519, -0.985, 1.445], [-4.557, -2.894, 1.775], [-1.519, -2.894, 1.775], [-4.557, -4.785, 2.462], [-1.519, -4.785, 2.462], [-3.038, -2.729, 3.178], [0.0, -2.729, 3.178], [-3.038, -4.619, 3.866], [0.0, -4.619, 3.866], [-4.557, -0.401, 4.196], [-1.519, -0.401, 4.196], [-3.038, -1.394, 4.484], [0.0, -1.394, 4.484], [-4.557, -4.278, 5.036], [-1.52, -4.273, 5.033], [-3.04, -1.862, 6.253], [-0.001, -1.862, 6.254], [-1.52, -4.714, 6.817], [-4.559, -4.724, 6.821], [-0.005, -5.726, 7.117], [-3.037, -5.719, 7.142], [-4.562, -1.525, 7.4], [-1.52, -1.524, 7.403], [-4.561, -3.382, 8.12], [-1.52, -3.38, 8.124], [-0.002, -1.317, 8.819], [-3.049, -1.34, 8.808], [-0.007, -3.18, 9.574], [-3.067, -3.168, 9.606], [-0.001, -5.098, 9.885], [-3.039, -5.068, 9.958], [-3.04, 0.014, 10.032], [-6.076, 0.012, 10.096], [-1.508, -2.911, 10.76], [-4.606, -2.918, 10.764], [-3.06, -0.333, 11.84], [0.014, -0.364, 11.906], [-1.627, -4.402, 12.298], [-1.571, -1.604, 12.373], [-4.555, -4.48, 12.55], [-4.504, -1.652, 12.41], [-3.086, -3.128, 12.963], [-0.187, -3.555, 14.31], [-2.77, -2.843, 14.945], [-1.613, -5.794, 15.384], [-5.482, -1.636, 15.88], [-4.743, -4.891, 16.057], [-0.948, -3.797, 17.735], [-1.65, -0.764, 17.821], [-3.872, -3.015, 18.267], [-3.06, -6.084, 18.283], [0.759, -5.044, 20.138], [0.03, -1.922, 20.162], [-2.246, -4.381, 20.682], [-2.804, -1.184, 20.663]]}}, {"contact_face": "(10-11)", "contact_strains_percent": [4.9, -4.5], "area_angstrom2": 37.2, "formula": "Ga32Mg23O55", "electron_barrier_eV": -0.11, "hole_barrier_eV": 4.3, "interface_energy_J_per_m2": -4.83, "rough_electron_barriers_at_the_semiconductors_upper_and_lower_faces_from_the_field_in_its_middle_eV": [-0.22, -0.01], "k_mesh": [4, 4, 1], "largest_force_eV_per_angstrom": 0.074, "relaxation_settled": true, "thickest_mixed_layer_angstrom": 1.3, "contact_atoms": 23, "contact_atoms_over_3.6_angstrom_from_the_semiconductors": 10, "structure_from_the_learned_potential": {"lattice_angstrom": [[-6.077, 0.0, 0.0], [1.519, -6.128, 0.0], [-0.013, -1.041, 36.87]], "species": ["Mg", "Mg", "Mg", "Mg", "O", "Mg", "Mg", "Mg", "Mg", "O", "O", "O", "O", "Ga", "Ga", "O", "O", "Ga", "Ga", "O", "O", "O", "O", "Ga", "Ga", "O", "O", "Ga", "Ga", "O", "O", "O", "O", "Ga", "Ga", "O", "O", "Ga", "Ga", "O", "O", "O", "O", "Ga", "Ga", "O", "O", "Ga", "Ga", "O", "O", "O", "O", "Ga", "Ga", "O", "O", "Ga", "Ga", "O", "O", "O", "O", "Ga", "Ga", "O", "O", "Ga", "Ga", "O", "O", "O", "O", "Ga", "Ga", "O", "O", "Ga", "Ga", "O", "O", "O", "O", "Ga", "Ga", "O", "Ga", "O", "Ga", "O", "O", "O", "O", "Mg", "Mg", "Mg", "Mg", "O", "O", "Mg", "Mg", "Mg", "Mg", "Mg", "Mg", "Mg", "Mg", "Mg", "Mg", "Mg"], "cartesian_positions_angstrom": [[-4.521, -2.881, -15.144], [-1.492, -3.002, -14.988], [-0.002, -0.04, -14.735], [-1.519, -6.055, -14.719], [-1.518, -4.409, -13.564], [-3.056, -4.407, -12.412], [0.023, -4.412, -12.416], [-4.568, -1.346, -12.256], [-1.51, -1.33, -12.216], [-3.04, -2.468, -11.746], [0.001, -2.48, -11.744], [-3.035, -5.934, -10.925], [-0.009, -5.925, -10.916], [-3.039, -2.864, -9.94], [-0.0, -2.872, -9.936], [-4.556, -3.876, -9.888], [-1.522, -3.871, -9.872], [-4.558, -5.752, -9.61], [-1.525, -5.75, -9.604], [-0.001, -1.422, -8.854], [-3.04, -1.422, -8.847], [-3.039, -5.528, -8.178], [0.001, -5.528, -8.178], [-1.519, -1.237, -7.378], [-4.557, -1.238, -7.378], [-4.558, -3.179, -7.206], [-1.519, -3.178, -7.2], [-3.039, -4.188, -6.828], [-0.0, -4.189, -6.827], [0.0, -0.901, -6.27], [-3.039, -0.899, -6.269], [-3.039, -4.637, -5.068], [-0.0, -4.637, -5.068], [0.0, -1.377, -4.484], [-3.038, -1.377, -4.484], [-4.557, -2.371, -4.196], [-1.519, -2.371, -4.196], [-4.557, -4.28, -3.866], [-1.519, -4.28, -3.866], [0.0, -0.043, -3.178], [-3.038, -0.043, -3.178], [-3.038, -4.115, -2.462], [0.0, -4.115, -2.462], [-3.038, -6.005, -1.775], [0.0, -6.005, -1.775], [-4.557, -1.787, -1.445], [-1.519, -1.787, -1.445], [-3.038, -2.78, -1.156], [0.0, -2.78, -1.156], [-4.557, -5.652, -0.616], [-1.519, -5.652, -0.616], [-3.038, -3.248, 0.616], [0.0, -3.248, 0.616], [-4.557, -6.119, 1.156], [-1.519, -6.119, 1.156], [-4.557, -0.985, 1.445], [-1.519, -0.985, 1.445], [-4.557, -2.894, 1.775], [-1.519, -2.894, 1.775], [-4.557, -4.785, 2.462], [-1.519, -4.785, 2.462], [-3.038, -2.729, 3.178], [0.0, -2.729, 3.178], [-3.038, -4.619, 3.866], [0.0, -4.619, 3.866], [-4.557, -0.401, 4.196], [-1.519, -0.401, 4.196], [-3.038, -1.394, 4.484], [0.0, -1.394, 4.484], [-4.556, -4.264, 5.07], [-1.52, -4.261, 5.068], [-3.039, -1.852, 6.28], [-0.0, -1.86, 6.273], [-4.554, -4.714, 6.826], [-1.518, -4.71, 6.823], [-0.0, -5.703, 7.225], [-3.034, -5.703, 7.238], [-4.56, -1.513, 7.382], [-1.518, -1.511, 7.383], [-4.551, -3.377, 8.171], [-1.524, -3.376, 8.171], [0.003, -1.326, 8.819], [-3.039, -1.326, 8.858], [0.006, -3.159, 9.562], [-3.04, -3.145, 9.592], [0.01, -5.057, 9.996], [-1.524, -6.074, 10.029], [-3.048, -5.028, 10.034], [-4.553, -6.114, 10.03], [-4.602, -2.889, 10.828], [-1.469, -2.91, 10.821], [-3.055, -0.312, 11.865], [0.022, -0.355, 11.848], [-1.53, -4.413, 12.292], [-4.515, -4.419, 12.244], [-1.569, -1.554, 12.303], [-4.507, -1.541, 12.371], [-3.035, -3.348, 13.02], [0.031, -4.331, 13.457], [0.15, -5.818, 14.778], [-0.025, -2.853, 14.854], [-3.018, -2.935, 14.915], [-4.545, -0.629, 16.113], [-1.565, -1.252, 17.165], [-4.536, -4.263, 17.247], [-1.454, -4.377, 17.248], [0.035, -2.558, 19.399], [-2.993, -2.61, 19.447], [0.032, -5.773, 19.718], [-3.006, -5.893, 19.52]]}, "structure_relaxed_in_r2scan": {"lattice_angstrom": [[-6.077, 0.0, 0.0], [1.519, -6.128, 0.0], [0.031, -0.95, 37.133]], "species": ["Mg", "Mg", "Mg", "Mg", "O", "Mg", "Mg", "Mg", "Mg", "O", "O", "O", "O", "Ga", "Ga", "O", "O", "Ga", "Ga", "O", "O", "O", "O", "Ga", "Ga", "O", "O", "Ga", "Ga", "O", "O", "O", "O", "Ga", "Ga", "O", "O", "Ga", "Ga", "O", "O", "O", "O", "Ga", "Ga", "O", "O", "Ga", "Ga", "O", "O", "O", "O", "Ga", "Ga", "O", "O", "Ga", "Ga", "O", "O", "O", "O", "Ga", "Ga", "O", "O", "Ga", "Ga", "O", "O", "O", "O", "Ga", "Ga", "O", "O", "Ga", "Ga", "O", "O", "O", "O", "Ga", "Ga", "O", "Ga", "O", "Ga", "O", "O", "O", "O", "Mg", "Mg", "Mg", "Mg", "O", "O", "Mg", "Mg", "Mg", "Mg", "Mg", "Mg", "Mg", "Mg", "Mg", "Mg", "Mg"], "cartesian_positions_angstrom": [[-4.531, -2.902, -15.232], [-1.522, -3.027, -15.144], [-0.004, -0.019, -14.766], [-1.481, -6.042, -14.763], [-1.521, -4.345, -13.634], [-3.089, -4.356, -12.531], [0.059, -4.368, -12.544], [-4.564, -1.327, -12.326], [-1.506, -1.297, -12.294], [-3.031, -2.442, -11.727], [-0.002, -2.46, -11.734], [-3.023, -5.945, -10.874], [-0.008, -5.934, -10.862], [-3.035, -2.858, -9.955], [0.0, -2.868, -9.958], [-4.552, -3.859, -9.805], [-1.52, -3.857, -9.793], [-4.551, -5.754, -9.639], [-1.519, -5.751, -9.625], [0.003, -1.429, -8.825], [-3.038, -1.43, -8.812], [-3.039, -5.532, -8.137], [0.002, -5.532, -8.134], [-1.518, -1.231, -7.387], [-4.557, -1.232, -7.387], [-4.557, -3.167, -7.117], [-1.518, -3.166, -7.112], [-3.038, -4.189, -6.826], [0.0, -4.19, -6.824], [0.001, -0.897, -6.249], [-3.038, -0.895, -6.248], [-3.038, -4.626, -5.037], [0.0, -4.626, -5.036], [0.0, -1.377, -4.484], [-3.038, -1.377, -4.484], [-4.557, -2.371, -4.196], [-1.519, -2.371, -4.196], [-4.557, -4.28, -3.866], [-1.519, -4.28, -3.866], [0.0, -0.043, -3.178], [-3.038, -0.043, -3.178], [-3.038, -4.115, -2.462], [0.0, -4.115, -2.462], [-3.038, -6.005, -1.775], [0.0, -6.005, -1.775], [-4.557, -1.787, -1.445], [-1.519, -1.787, -1.445], [-3.038, -2.78, -1.156], [0.0, -2.78, -1.156], [-4.557, -5.652, -0.616], [-1.519, -5.652, -0.616], [-3.038, -3.248, 0.616], [0.0, -3.248, 0.616], [-4.557, -6.119, 1.156], [-1.519, -6.119, 1.156], [-4.557, -0.985, 1.445], [-1.519, -0.985, 1.445], [-4.557, -2.894, 1.775], [-1.519, -2.894, 1.775], [-4.557, -4.785, 2.462], [-1.519, -4.785, 2.462], [-3.038, -2.729, 3.178], [0.0, -2.729, 3.178], [-3.038, -4.619, 3.866], [0.0, -4.619, 3.866], [-4.557, -0.401, 4.196], [-1.519, -0.401, 4.196], [-3.038, -1.394, 4.484], [0.0, -1.394, 4.484], [-4.556, -4.278, 5.039], [-1.52, -4.277, 5.039], [-3.038, -1.87, 6.255], [-0.0, -1.876, 6.248], [-4.556, -4.724, 6.82], [-1.519, -4.72, 6.82], [-0.002, -5.73, 7.139], [-3.036, -5.73, 7.146], [-4.558, -1.538, 7.386], [-1.517, -1.535, 7.388], [-4.554, -3.385, 8.132], [-1.519, -3.383, 8.136], [0.003, -1.34, 8.791], [-3.039, -1.346, 8.828], [0.002, -3.176, 9.567], [-3.04, -3.158, 9.617], [0.008, -5.08, 9.901], [-1.52, -6.088, 10.02], [-3.035, -5.051, 9.912], [-4.545, -6.111, 10.008], [-4.601, -2.932, 10.802], [-1.476, -2.932, 10.805], [-3.058, -0.328, 11.83], [0.041, -0.357, 11.804], [-1.548, -4.44, 12.372], [-4.534, -4.469, 12.322], [-1.544, -1.551, 12.326], [-4.506, -1.584, 12.379], [-3.066, -3.358, 13.009], [0.019, -4.402, 13.512], [0.026, -5.86, 14.872], [-0.038, -2.817, 14.844], [-3.002, -2.896, 14.922], [-4.568, -0.689, 16.479], [-1.561, -1.158, 17.364], [-4.541, -4.222, 17.403], [-1.466, -4.312, 17.368], [0.024, -2.491, 19.499], [-3.005, -2.558, 19.531], [0.068, -5.687, 19.85], [-2.931, -5.855, 19.615]]}}], "notes_on_the_results": {"notes": ["in cells 1, 2 and 3 one or more of the contact's atoms have at least four O neighbours, as in their oxide, which the mixed layer's thickness can miss; the barrier is that of this reacted interface", "in cells 1, 2 and 3 the two interfaces together hold much more O than the semiconductor's formula gives, as the search could add and remove atoms; a real contact with less O to draw on could have another barrier", "at electron barriers under 0.31 eV the Fermi level is inside r²SCAN's own conduction band, whose electrons may hold the barrier up", "in 2 of its 3 cells the two crystals have mixed, so the interface isn't abrupt: the barrier there is that of the mixed layer found, and not of the contact's own crystal and face, and the interface energy includes the heat of that reaction, as far as this thin cell and short search let it go", "the search could add or remove atoms at the chemical potentials given, as if from a reservoir, and the interface energy includes what that gained; had the two crystals been their only source, with pure elements left over, the same cells would give −2.36 J/m², or less if those elements reacted in turn", "the valence edge is the highest level on the k-mesh, without spin–orbit coupling, so the gap and the hole barrier may be a little over this method's converged values"]}, "run_times": ["structure search with the learned potential PET-MAD, 3 runs (109 to 110 atoms): 635 to 732 s each on 16 vCPUs (AMD EPYC).", "r²SCAN relaxation, 3 runs (109 to 110 atoms): 72 to 149 s each on 16 vCPUs (AMD EPYC).", "r²SCAN single point (110 atoms): 225 s on 16 vCPUs (AMD EPYC).", "r²SCAN single point, 2 runs (109 to 110 atoms): 60 to 117 s each on 16 vCPUs (AMD EPYC, Intel Xeon)."]}